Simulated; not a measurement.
{"formula": "Cs3NaNp2S6", "space_group": "C2/m", "property": "Bader charges", "method": {"name": "r²SCAN+rVV10, with Bader's analysis of the density", "program": "our DFT code", "known_error": "In our tests on over 100 crystals, our DFT code's and VASP's mean charges of an element differed by 0.01 e in the median, and by about 0.3 e at most, in perchlorates, where our DFT code's match a calculation with all the electrons."}, "notes": ["A Bader charge is not an oxidation state: in a salt it's usually smaller, and in an alloy it also counts how the atoms share the space.", "Our own script averages the atoms' charges, and gives any maximum of the density on a bond between two like atoms of a non-metal or metalloid to those atoms.", "The values leave out spin–orbit coupling.", "The remaining notes are on the crystal's structure and ground state.", "A partly filled 5f shell has several states in r²SCAN, and a calculation can end in one that is up to 0.1 eV per atom above the lowest, with another gap and another ranking of the magnetic orders.", "The ground state's moments on neptunium are the spins alone, without the orbital moments that spin–orbit coupling brings. The real moments on neptunium, and their order, may be quite different, or they may vanish.", "r²SCAN puts the filled 5f levels of neptunium too high and the empty ones too low, so the real gap may be much wider than r²SCAN's.", "With spin–orbit coupling a gap in r²SCAN+rVV10 is usually too narrow, so it needn't be nearer the real one than the gap without.", "r²SCAN+rVV10 can choose the wrong magnetic order, or give one to a crystal that really has none."], "values": {"mean_charges_e": {"Cs": 0.79, "Na": 0.87, "Np": 2.06, "S": -1.22}, "mean_basin_volumes_Å3": {"Cs": 35.7, "Na": 9.7, "Np": 19.5, "S": 32.8}}, "structure": {"cell": {"a": 7.141, "b": 12.386, "c": 8.32, "beta": 106.41}, "sites": [["Cs", "2a", 0, 0, 0], ["Cs", "4g", 0, 0.3445, 0], ["Na", "2d", 0, 0.5, 0.5], ["Np", "4h", 0, 0.1674, 0.5], ["S", "4i", 0.2015, 0, 0.6792], ["S", "8j", 0.2426, 0.3191, 0.6863]], "relaxed_in": "r²SCAN+rVV10", "starting_structure": "a calculated one from the Alexandria database"}, "ground_state": {"method": "r²SCAN+rVV10", "program": "our DFT code", "energy_above_hull_meV_per_atom": 0, "magnetic_order": "antiferromagnetic"}, "run_times": {"this_property": ["Our DFT code, r²SCAN+rVV10 single point with Bader charges (24 atoms, 60 k-points, spin-polarised): 2.2 min on 16 vCPUs (Intel Xeon)."]}}